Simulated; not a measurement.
{"formula": "C10H4I2O3", "space_group": "P-1", "property": "orbital make-up of the electronic states", "method": {"name": "r²SCAN+rVV10, with Löwdin's projections of the states", "program": "our DFT code", "known_error": "In our tests on 61 crystals, our DFT code and VASP agreed within 0.05 eV on a centre and 1 point on a share nine times in ten, but another choice of orbitals often changes a share by 10 to 60% of itself, and typically moves a centre by 0.1 eV, or by 0.3 for an early metal's d and 0.7 for a metal's p."}, "notes": ["Our DFT code projects the states on free atoms' orbitals, made orthogonal by Löwdin's method, and our own script averages over energy, so counts and shares are approximate.", "A shell's centre is the mean energy of the middle 80% of its filled states, over all its element's atoms, and its marks are the means around their 10% and 90% points. Its count includes its share of the bonds, so a formally empty shell has one too.", "Energies are from the valence-band top, and states are counted down to −12 eV. A shell may have gaps between its marks, so its centre is a mean and needn't be a level. Weight in a distant band can pull a mark far out, and the centre too.", "The shares of the highest filled and the lowest empty state are means over any states that are degenerate with them. Those within 0.3 eV can differ, since a flatter band nearby can outweigh that state.", "The rest of the states lies in shells that aren't named, such as most elements' outer s, or in no orbital, as between the atoms.", "These states are calculated without spin–orbit coupling, which would split I 5p.", "The remaining notes are on the crystal's structure and ground state.", "In a crystal of molecules, the gap in r²SCAN+rVV10 was typically 35 to 45% narrower than by G₀W₀ in our tests."], "caution": "Some of these results are doubtful; see the notes after them.", "structure": {"cell": {"a": 7.116, "b": 8.68, "c": 9.678, "alpha": 64.24, "beta": 76.49, "gamma": 69.02}, "sites": [["C", "2i", 0.0087, 0.2919, 0.3738], ["C", "2i", 0.0175, 0.5374, 0.7315], ["C", "2i", 0.1032, 0.4966, 0.1192], ["C", "2i", 0.1575, 0.3882, 0.6941], ["C", "2i", 0.2169, 0.622, 0.4376], ["C", "2i", 0.258, 0.4416, 0.5361], ["C", "2i", 0.3091, 0.6748, 0.2869], ["C", "2i", 0.3923, 0.3121, 0.4826], ["C", "2i", 0.4417, 0.5449, 0.2344], ["C", "2i", 0.4806, 0.3643, 0.3328], ["H", "2i", 0.1116, 0.1765, 0.3512], ["H", "2i", 0.0855, 0.6396, 0.0477], ["H", "2i", 0.4218, 0.1732, 0.5612], ["H", "2i", 0.4839, 0.4158, 0.8818], ["O", "2i", 0.0852, 0.7535, 0.4847], ["O", "2i", 0.1894, 0.2309, 0.784], ["O", "2i", 0.2151, 0.3799, 0.0745], ["I", "2i", 0.2537, 0.9435, 0.1416], ["I", "2i", 0.3311, 0.8324, 0.7495]], "relaxed_in": "r²SCAN+rVV10", "starting_structure": "a measured one from the Crystallography Open Database"}, "values": {"filled_shells": {"C 2p": {"electrons_per_atom": 2.5, "centre_eV": -5.43, "lower_mark_eV": -9.7, "upper_mark_eV": -1.5}, "H 1s": {"electrons_per_atom": 0.7, "centre_eV": -6.28, "lower_mark_eV": -10.1, "upper_mark_eV": -2.4}, "O 2p": {"electrons_per_atom": 4.3, "centre_eV": -4.21, "lower_mark_eV": -7.9, "upper_mark_eV": -0.7}, "I 5p": {"electrons_per_atom": 4.8, "centre_eV": -1.55, "lower_mark_eV": -4.4, "upper_mark_eV": -0.3}}, "shares_within_0.3_eV_of_the_valence_band_top_percent": {"I 5p": 60, "C 2p": 26, "O 2p": 12, "H 1s": 1, "the rest": 1}, "shares_within_0.3_eV_of_the_conduction_band_bottom_percent": {"C 2p": 74, "O 2p": 19, "I 5p": 3, "the rest": 4}, "shares_of_the_highest_filled_state_percent": {"I 5p": 65, "C 2p": 30, "O 2p": 4, "the rest": 1}, "shares_of_the_lowest_empty_state_percent": {"C 2p": 76, "O 2p": 18, "I 5p": 1, "the rest": 5}}, "ground_state": {"method": "r²SCAN+rVV10", "program": "our DFT code", "energy_above_hull_meV_per_atom": 328, "magnetic_order": "none"}, "notes_on_the_results": {"notes": ["What a shell has below the lowest energy that is counted, as in the 2s bands of N, O and F, is left out, so its count can be short. That limit may run through a band here, so the marks and centres of H 1s may depend on it."]}, "run_times": {"this_property": ["Our DFT code, r²SCAN+rVV10 single point with density of states (38 atoms, 48 k-points, 504-point k-mesh for the density of states): 3.4 min on 16 vCPUs (Intel Xeon)."]}}